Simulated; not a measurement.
{"formula": "CaRh2GaSi", "space_group": "P4/nmm", "property": "Bader charges", "method": {"name": "r²SCAN, with Bader's analysis of the density", "program": "our DFT code", "known_error": "In our tests on over 100 crystals, our DFT code's and VASP's mean charges of an element differed by 0.01 e in the median, and by about 0.3 e at most, in perchlorates, where our DFT code's match a calculation with all the electrons."}, "notes": ["Sites are numbered by element in the order of the structure's list, and are given only where an element's atoms differ by 0.05 e or more.", "A Bader charge is not an oxidation state: in a salt it's usually smaller, and in an alloy it also counts how the atoms share the space.", "Our own script averages the atoms' charges, and gives any maximum of the density on a bond between two like atoms of a non-metal or metalloid to those atoms.", "Electrons between the atoms, as in an electride, count as an atom's unless the density has a maximum there."], "structure": {"origin_choice": 2, "cell": {"a": 4.135, "c": 10.005}, "sites": [["Ca", "2c", 0.25, 0.25, 0.2479], ["Rh", "2a", 0.75, 0.25, 0], ["Rh", "2c", 0.25, 0.25, 0.6442], ["Ga", "2b", 0.75, 0.25, 0.5], ["Si", "2c", 0.25, 0.25, 0.8799]], "relaxed_in": "r²SCAN", "starting_structure": "a calculated one from the Open Quantum Materials Database"}, "values": {"mean_charges_e": {"Ca": 1.43, "Rh": -1.16, "Ga": 0.26, "Si": 0.63}, "charges_of_unlike_sites_e": {"Rh1": -1.05, "Rh2": -1.27}, "mean_basin_volumes_Å3": {"Ca": 12.9, "Rh": 21.9, "Ga": 15.5, "Si": 13.5}}, "ground_state": {"method": "r²SCAN", "program": "our DFT code", "energy_above_hull_meV_per_atom": 0, "magnetic_order": "none"}, "run_times": {"this_property": ["Our DFT code, r²SCAN single point with Bader charges (10 atoms, 576 k-points): 34 s on 4 vCPUs (AMD EPYC)."]}}